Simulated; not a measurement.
{"formula": "Tl3CeBi3Se8", "space_group": "R-3m", "property": "electric field gradients and quadrupole couplings", "method": {"name": "r²SCAN+rVV10", "program": "dft", "known_error": "In our tests on 74 crystals, 83 quadrupole couplings of various elements lay typically 10% from the measured ones, and within 25% four times in five, though small ones can be far off."}, "notes": ["The gradients are for atoms at rest. Vzz is the tensor's principal value of largest size. A coupling is the size of eQVzz/h, for the isotope's tabulated quadrupole moment Q (Stone, IAEA, INDC(NDS)-0833, 2021, and for Bi arXiv:2503.19488). A site's number counts its element's sites in the structure's order. The gradients are calculated with harder PAW data than usual, which can change the gradients at elements other than Bi by about a tenth.", "Spin–orbit coupling is left out, which can move the gradients at and beside Tl, Ce and Bi. In our tests it moved some heavy elements' by next to nothing, and Bi's in Bi₂Se₃ by over half.", "The remaining notes are on the crystal's structure and ground state.", "r²SCAN leaves the 4f electron of trivalent Ce at the Fermi level, which can make an insulator a metal. A partly filled 4f shell has several states in r²SCAN, and a calculation can end in one that is up to 0.1 eV per atom above the lowest.", "The ground state's two gaps alone don't show whether spin–orbit coupling has inverted the bands.", "Without spin–orbit coupling, the gap in r²SCAN+rVV10 of a compound of Pb, Bi or Po can be far wider than the real one, as it is in PbTe and Bi₂Te₃.", "With spin–orbit coupling a gap in r²SCAN+rVV10 is usually too narrow, unless the bands are inverted, so it needn't be nearer the real one than the gap without."], "caution": "The crystal's structure or ground state is in some doubt; see the notes after the results.", "structure": {"cell": {"a": 8.424, "c": 22.757}, "sites": [["Tl", "9d", 0.5, 0, 0.5], ["Ce", "3a", 0, 0, 0], ["Bi", "9e", 0.5, 0, 0], ["Se", "6c", 0, 0, 0.2603], ["Se", "18h", 0.1631, 0.8369, 0.0711]], "relaxed_in": "r²SCAN+rVV10", "starting_structure": "a calculated one from the Alexandria database"}, "values": {"sites": {"Tl": {"Vzz_1e21_V_per_m2": -6.36, "asymmetry": 0.21}, "Ce": {"Vzz_1e21_V_per_m2": null}, "Bi": {"Vzz_1e21_V_per_m2": 5.7, "asymmetry": 0.32, "Vzz_axis": "at right angles to c", "isotope": "209Bi", "quadrupole_coupling_size_MHz": 58.2, "highest_NQR_line_MHz": 9.62}, "Se1": {"Vzz_1e21_V_per_m2": 0.35, "asymmetry": 0.0}, "Se2": {"Vzz_1e21_V_per_m2": -16.8, "asymmetry": 0.02}}}, "ground_state": {"method": "r²SCAN+rVV10", "program": "dft", "energy_above_hull_meV_per_atom": 37, "magnetic_order": "none"}, "notes_on_the_results": {"notes": ["In 10²¹ V/m², Vzz comes out as +3.59 (asymmetry 0.00) at Ce. That isn't given as a value, since the f shell may be partly filled, and this calculation can't be relied on for which of its orbitals are filled.", "By Löwdin's projections, Bi's p orbital along the axis of Vzz holds 0.75 electrons, and the two across it 0.77 each on average. These counts move charge from anions to cations, so they compare only between sites with like neighbours, and to about 0.03 electron. In our tests an imbalance of under 0.2 electron followed the gradient poorly.", "The remaining notes are on the crystal's structure and ground state.", "Its Ce comes out tetravalent, with no moment, which is doubtful in a compound without N, O, F or Cl: in our tests Ce was trivalent in all 30 such compounds that had a gap and a measured structure, though most of their formulas ask for that. So the real crystal, if it exists, may have moments on Ce, and then a narrower gap or none, whatever the method's usual error."]}, "run_times": {"this_property": ["r²SCAN+rVV10 single point with electric field gradients (15 atoms, 108 k-points, 800 eV cutoff): 7.2 min on 4 vCPUs (Intel Xeon).", "r²SCAN+rVV10 single point (15 atoms, 108 k-points): 2.1 min on 4 vCPUs (Intel Xeon).", "Together these used 37 vCPU-minutes."]}}